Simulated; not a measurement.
{"step": "Ta(CH2)(CH3)2Cl2* → Ta(CH3)2Cl2* + CH2*", "face": "TaSi₂(10-12)", "about": "Part of a network of reactions for the thermal atomic layer deposition of TaSi2 on itself. The slab was cut from the crystal at rev-vdW-DF2's lattice (a = 4.800, c = 6.586 Å), and is 7.6 Å thick, with its lowest 52% of atoms held and Si outermost. In rev-vdW-DF2 it had the lowest surface energy of 24 endings of 6 low-index faces that aren't polar, each in its smallest cell, at chemical potentials midway between those of the film's equilibria with its two neighbouring solids. In rev-vdW-DF2's tests of this slab with Cl, CO and an adatom, a finer k-mesh than the energies' moved an energy of adsorption by up to 0.009 eV (0.6%), a wider cell (where the site was the same) by 0.01 eV (0.7%), and more held layers by 0.06 eV (3.8%), where the percentages are of those energies' mean size.", "method": "Plane-wave PAW DFT in our DFT code. rev-vdW-DF2 made the structures and vibrations, from starts that learned potentials proposed, and r²SCAN+rVV10, optB88-vdW and RPBE are single points on those structures. optB88-vdW is close kin to rev-vdW-DF2, so their agreement shows little, and RPBE has no dispersion, so it binds large fragments too weakly. A star marks what is adsorbed. Each fragment is alone in its cell on a clean face, where a film that grows is crowded and rough. Energies are electronic, with no zero-point energy unless they say so. The slab is Ta27Si60, with its lowest 45 atoms held, in a cell of 1.53 nm² by 25 Å, with a dipole correction. Its k-mesh is 2×2 shifted for structures and 3×3 shifted for energies, which are extrapolated from a Gaussian smearing of 0.2 eV. Each energy had a search for lower electronic states. rev-vdW-DF2's also tested for a magnet, and the other methods have spin only where it found one. Wavenumbers are with the slab held still, so by the reduced mass the stretch of a bond to one of its atoms is too low, by up to about half where that atom is much the lighter. Reactants and products are each at their lowest found, and apart, from runs that aren't among those timed here. Atoms count as bonded within 1.22 times the sum of their covalent radii plus 0.1 Å, and hollows of different stacking aren't told apart.", "search": "The learned potential PET-MAD began 18 scans and 40 guesses with the bonds half made, and refined the lowest, which it also tried at 24 other places. Another learned potential climbed from 32 copies of the lowest tops. A second search began from a low pose of Ta(CH2)(CH3)2Cl2* that DFT had relaxed. DFT tried 2 of the lowest paths, and a lower one may exist. Moves between sites and conformers are taken to be faster than the step. One calculator jumped between all these structures, which is the likely cause of any warning on its trajectory's energy.", "known_errors": ["Against 15 barriers of small molecules on Ru, Rh, Ir and NiAl, derived from measurements (three are those of functionals that match molecular beams, one of them RPBE), the mean absolute error was 0.41 eV (46% of the mean size) in rev-vdW-DF2, 0.50 (55%) in r²SCAN+rVV10, 0.35 (39%) in optB88-vdW and 0.16 (18%) in RPBE. On average rev-vdW-DF2 put the 7 from the gas 0.56 eV (77%) too low, the 5 splittings on the surface 0.29 eV (31%) too low and the 3 recombinations 0.28 eV (22%) too high. In rev-vdW-DF2, 29 differences between them of over 0.2 eV (0.87 on average) were 58% off, and 86% had the right sign. So rev-vdW-DF2 missed our pass mark (0.2 eV and 25%, with differences under 50% off and 85% right in sign). RPBE met it. Trends between faces are barely tested. No measured case had a halogen, a precursor or a large ligand, or was on Mo or a silicide.", "In all 26 whole reactions that were checked against tabulated enthalpies (of metal halides, carbonyls and RuO₄), all four methods put the way from the gaseous precursor to the film too far uphill, by a mean 1.6 to 1.9 eV a molecule (47% to 57% of the mean size). Their spread doesn't show this error, and how it's shared among the steps is unknown.", "A random 162 steps were searched again on PET-MAD alone, about three times as hard and from another seed. In rev-vdW-DF2 its top was over 0.1 eV lower (about 14% of a typical barrier) in 24, and that much higher in 11. Only 10 of the lower ones were converged saddles that lead to the products, and those were at most 0.5 eV lower.", "As a test of the program alone, VASP made r²SCAN+rVV10 single points on the same structures for 1099 steps of smaller fragments without spin. Its barriers differed from our DFT code's by a mean 0.004 eV (0.6% of their mean size), and by at most 0.03."], "outcome": "The top is a saddle that was converged on DFT's forces, with a negative curvature along its mode. DFT relaxations from its two sides gave the structures before and after it. Those could stop at 0.05 eV/Å, so either may be a shelf and no true minimum.", "top_above_the_reactants_eV": {"rev-vdW-DF2": 0.91, "r²SCAN+rVV10": 1.13, "optB88-vdW": 0.82, "RPBE": 1.24, "range": "0.42 eV, 41% of their mean size (0.31 eV without RPBE)"}, "reaction_energy_eV": {"rev-vdW-DF2": -0.14, "r²SCAN+rVV10": -0.19, "optB88-vdW": -0.24, "RPBE": -0.02, "range": "0.22 eV, 149% of their mean size (0.10 eV without RPBE)", "signs": "too near zero to tell"}, "rates": {"about": "By transition-state theory, at kT/h over the highest in free energy of the top and the two sides, with no tunnelling, diffusion or count of equivalent paths. Where two fragments meet, a constant is per site, and is to be multiplied by both coverages. The adsorbate's atoms vibrate harmonically on a rigid slab, with imaginary modes and those under 50 cm⁻¹ raised to that, which understates the entropy of what is loosely bound.", "°C": [200, 300, 400], "forward": {"rev-vdW-DF2_zero_point_change_to_the_top_eV": 0.02, "rev-vdW-DF2_prefactor_over_the_top_at_300_°C_per_s": "2.7e+12", "log10_rate_constant_per_s": {"rev-vdW-DF2": [2.5, 4.2, 5.5], "r²SCAN+rVV10": [0.1, 2.3, 3.8], "optB88-vdW": [3.4, 5.0, 6.2], "RPBE": [-1.0, 1.4, 3.0], "range": [4.4, 3.6, 3.2], "range_without_RPBE": [3.3, 2.7, 2.4]}}, "backward": {"rev-vdW-DF2_zero_point_change_to_the_top_eV": 0.04, "rev-vdW-DF2_prefactor_over_the_top_at_300_°C_per_s": "2.1e+12", "log10_rate_constant_per_s": {"rev-vdW-DF2": [0.7, 2.7, 4.2], "r²SCAN+rVV10": [-2.2, 0.4, 2.1], "optB88-vdW": [0.7, 2.7, 4.1], "RPBE": [-1.5, 0.9, 2.6], "range": [2.9, 2.3, 2.1], "range_without_RPBE": [2.9, 2.3, 2.1]}}}, "in_rev-vdW-DF2": {"apart": {"Ta(CH2)(CH3)2Cl2*": "Ta to 5 Si and 2 Ta; C to 1 Si and 1 Ta; H to 1 Ta (×2); C to 1 Ta; Cl to 1 Si (×2)", "Ta(CH3)2Cl2*": "Ta to 4 Si and 2 Ta; C to 1 Ta; Cl to 1 Ta; Cl to 1 Si", "CH2*": "C to 1 Si and 2 Ta; H to 1 Ta"}, "along_the_path": {"before": {"eV_against_the_top_on_the_structures_mesh": -0.21, "parting_Ta1–C2_Å": 2.18, "bonded": "Ta to 3 Si and 3 Ta; C to 1 Ta; C to 1 Si; Cl to 1 Ta (×2)"}, "top": {"eV_against_the_top_on_the_structures_mesh": 0.0, "parting_Ta1–C2_Å": 2.66, "bonded": "Ta to 3 Si and 3 Ta; C to 1 Ta; C to 1 Si; Cl to 1 Ta (×2)"}, "after": {"eV_against_the_top_on_the_structures_mesh": -0.85, "parting_Ta1–C2_Å": 3.84, "bonded": "Ta to 3 Si and 3 Ta; C to 1 Si and 1 Ta; C to 1 Si; Cl to 1 Ta (×2)"}}, "at_the_top": {"bonds_to_the_slab_Å": {"Ta1–Si(s)": [2.52, 2.53, 3.12], "Ta1–Ta(s)": [3.19, 3.25, 3.49], "C2–Ta(s)": [2.2], "C5–Si(s)": [1.96], "Cl13–Ta(s)": [2.6], "Cl14–Ta(s)": [2.57]}, "own_bonds_Å": {"Ta1–C2": 2.66, "Ta1–C5": 2.62, "Ta1–H7": 2.25, "Ta1–C9": 2.23, "Ta1–Cl13": 2.59, "Ta1–Cl14": 2.44}, "bader_charge_e": -1.29, "bader_charges_e": {"Ta1": 1.56, "C2": -0.69, "C5": -0.7, "C9": -0.4, "Cl13": -0.61, "Cl14": -0.59}, "work_function_eV": {"clean": 4.94, "with_it": 4.76}, "d_band_centre_of_the_bonded_atoms_when_clean_eV": 0.61, "largest_move_of_a_slab_atom_Å": 0.39, "wavenumbers_cm-1": "224i 72 103 112 119 124 151 176 190 211 229 243 254 269 283 306 375 462 466 474 610 618 638 682 721 731 832 1177 1232 1338 1352 1384 1398 1407 2830 2911 2932 2962 2988 2994 2998 3034", "structure_Å": "Ta1 0.00 0.00 1.19; C2 0.94 2.48 1.04; H3 1.76 2.45 1.78; H4 0.11 3.07 1.46; C5 -2.01 1.65 1.52; H6 -1.96 2.75 1.60; H7 -1.43 1.26 2.39; H8 -3.04 1.29 1.66; C9 -0.09 -0.04 3.42; H10 0.55 0.73 3.88; H11 -1.10 0.04 3.87; H12 0.32 -1.02 3.72; Cl13 -2.22 -1.29 1.50; Cl14 2.33 -0.38 1.83; Si(s) 0.18 -0.41 -1.89; Ta(s) 1.04 2.04 -1.12; Ta(s) -2.17 -1.49 -1.10; Ta(s) 2.45 -0.77 -0.70; Si(s) -1.52 1.31 -0.34; Si(s) 0.18 -2.24 0.07"}}, "doubts": ["Some of these results are doubtful; see the notes after them."], "notes_on_the_results": {"doubts": ["Ta(CH3)2Cl2* moves an atom of the slab by 0.94 Å, so it doesn't simply lie on the face as that was cut.", "CH2* moves an atom of the slab by 0.92 Å, so it doesn't simply lie on the face as that was cut."]}, "run_times": ["a search for a fragment's poses with the learned potential PET-MAD (101 atoms): 1,721 s on 16 vCPUs (Intel Xeon).", "a search for a step's saddles with the learned potential PET-MAD, 2 runs (101 atoms): 1,234 to 3,326 s each on 16 vCPUs (AMD EPYC, Intel Xeon).", "rev-vdW-DF2 search for a saddle and its ends in our DFT code, with the learned potential PET-MAD choosing the steps, 3 runs (101 atoms): 928 to 1,190 s each on 16 vCPUs (AMD EPYC, Intel Xeon).", "rev-vdW-DF2 relaxation of a slab in our DFT code (87 atoms): 36 s on 16 vCPUs (AMD EPYC).", "rev-vdW-DF2 single point on a slab in our DFT code, with a search for lower electronic states, 3 runs (87 to 101 atoms): 24 to 379 s each on 16 vCPUs (AMD EPYC).", "r²SCAN+rVV10 single point on a slab in our DFT code, with a search for lower electronic states, 2 runs (87 to 101 atoms): 135 to 716 s each on 16 vCPUs (AMD EPYC, Intel Xeon).", "optB88-vdW single point on a slab in our DFT code, with a search for lower electronic states, 2 runs (87 to 101 atoms): 43 to 95 s each on 16 vCPUs (AMD EPYC).", "RPBE single point on a slab in our DFT code, with a search for lower electronic states, 2 runs (87 to 101 atoms): 48 to 81 s each on 16 vCPUs (AMD EPYC).", "searches for saddles and their ends with a learned potential, and not DFT (101 atoms): 27 s on one shared H100.", "rev-vdW-DF2 force constants of an adsorbate by finite differences in our DFT code, 3 runs (101 atoms): 887 to 1,372 s each on 16 vCPUs (AMD EPYC, Intel Xeon)."]}